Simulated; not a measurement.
{"formula": "Ge2ON2", "space_group": "Cmc2_1", "property": "band gap", "method": {"name": "HSE06, without phonons or spin–orbit coupling, but for the values that name the coupling", "program": "our DFT code"}, "notes": ["HSE06's band edges were sought on its k-mesh, at points where the ground state's bands lie at or near their edges, and where its own levels pointed to a narrower gap. So a place that symmetry doesn't fix is usually taken from those bands, and is only rough.", "Coordinates of k are in the reciprocal axes of the conventional cell."], "caution": "The crystal's structure or ground state is in some doubt; see the notes after the results.", "structure": {"cell": {"a": 9.33, "b": 5.775, "c": 5.124}, "sites": [["Ge", "8b", 0.1751, 0.1542, 0], ["O", "4a", 0, 0.2404, 0.0817], ["N", "8b", 0.2083, 0.1283, 0.6508]], "relaxed_in": "r²SCAN", "starting_structure": "a measured one from the Crystallography Open Database"}, "values": {"band_gap_eV": 4.43, "gap_type": "indirect", "valence_top_at": "near k = (1, 0.07, 0)", "conduction_bottom_at": "Γ", "least_direct_gap_eV": 4.56, "least_direct_gap_at": "Γ", "band_gap_with_spin_orbit_eV": 4.43}, "ground_state": {"method": "r²SCAN", "program": "our DFT code", "energy_above_hull_meV_per_atom": 4, "band_gap_eV": 3.39, "magnetic_order": "none"}, "notes_on_the_results": {"notes": ["Spin–orbit coupling doesn't change the gap in r²SCAN on this structure, and so is taken not to change HSE06's.", "The remaining notes are on the crystal's structure and ground state.", "Only estimates put some other structures of this formula higher, so one may still be lower. They rest partly on a stored DFT result in VASP's r²SCAN, shifted by a fit to the scale of our DFT code's r²SCAN, and partly on structures that a learned potential relaxed, and DFT didn't."], "on_the_method": {"known_error": "In our tests on crystals other than halides to which it gave 4 to 6 eV, HSE06 missed 14 measured band gaps by 0.4 eV on average, nearly always too narrow, and 28 edges of absorption by as much, either way."}}, "run_times": {"this_property": ["Our DFT code, HSE06 single point with band energies (10 atoms, 48 k-points, bands at 2 k-points): 28 s on 16 vCPUs (Intel Xeon).", "Our DFT code, r²SCAN+SOC single point with band energies (10 atoms, 72 k-points, with a search for the band edges): 45 s on 16 vCPUs (AMD EPYC).", "Together these used 19 vCPU-minutes.", "Of these, the runs added for a study of the band edges with spin–orbit coupling used 12 vCPU-minutes."]}}